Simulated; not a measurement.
{"material": "Pm-3m TmAu(100) on Fm-3m Ir₂P(100)", "family": "joints between two conductors", "design": {"substrate": "Ir2P", "film": "TmAu", "fit": 1}, "method": "One abrupt interface between two stoichiometric slabs in vacuum, at 0 K, with the film strained to the substrate. Indices are on the axes of each space group's standard setting. Each crystal was relaxed beforehand in r²SCAN+rVV10 in VASP. The learned potential PET-MAD ranked its faces and endings, and with D3 chose the arrangement, and but for magnetic metals and some other magnets set the film's thinning and inner displacements and each slab's far face, which DFT holds as they are. r²SCAN+rVV10 in our DFT code (PAW, 480 eV, dipole correction) relaxed up to 6 Å on each side of the interface, and the same atoms of each slab alone, for up to three pairs of endings. The values are those of the pair with the highest work of separation less the cost of its two cuts, which is the potential's less what the bare slabs gain in DFT.", "check_against_measurements": {"summary": "The works were compared with published values for 30 pairs. The 6 pairs of solid elements, whose values rest on estimated surface energies, were 0.27 J/m² off (root mean square), but the 24 of a metal on a carbide, nitride or boride, mostly measured as liquid drops and then raised by 28% (the median by which the solid metals' calculated surface energies exceed their liquids' measured surface tensions), were 1.3 J/m² too high on average, and their differences hardly beat predicting none (1.15 against 1.26 J/m²). The work functions of 41 faces, nearly all of elements, were 0.31 eV off, and 0.11 eV too low on average. Works between other compounds, and the distance, are unchecked. About a fifth of the library was added after this comparison: most of its magnets, ordered alloys and semimetals, every crystal of over 24 atoms, and those with Pr, Nd or a noble gas.", "properties": {"work of separation": {"bar": "missed, with an error in a change of 1.18 J/m², against a bar of 0.45 and 1.44 for predicting no change", "least_change_taken_as_resolved": "1.45 J/m²"}, "contact potential": {"bar": "missed, with an error in a change of 0.41 eV, against a bar of 0.30 and 0.82 for predicting no change", "least_change_taken_as_resolved": "0.45 eV"}}}, "known_limit": "Where our DFT code holds a lanthanide's 4f shell in the core, it uses pslibrary's PAW files with an added f projector. That projector was set by agreement with VASP, so a repeat in VASP isn't wholly independent.", "warnings": ["The 4f electrons of Tm are held in the core, as for a trivalent atom, by pslibrary's PAW files with an added f projector that was set by agreement with VASP.", "Nothing tests how far the two crystals would react in time, or whether this interface could be grown. Other faces, endings or oxygen contents can give very different values."], "substrate": {"formula": "Ir2P", "space_group": "Fm-3m", "lattice_lengths_A": [5.531, 5.531, 5.531], "face": "(100)", "cells_in_the_ending": 1, "outer_planes_before_relaxing": "Ir₂, P at 1.4 Å, Ir₂ at 2.8 Å", "on_the_relaxed_bare_face": "each element's outermost atom lies at a depth of 0.0 Å for Ir and 1.3 Å for P", "bare_work_function_eV": 5.18}, "film": {"formula": "TmAu", "space_group": "Pm-3m", "lattice_lengths_A": [3.51, 3.51, 3.51], "face": "(100)", "cells_in_the_ending": 1, "outer_planes_before_relaxing": "Tm, Au at 1.8 Å", "on_the_relaxed_bare_face": "each element's outermost atom lies at a depth of 0.0 Å for Tm and 1.5 Å for Au", "note": "The lattice lengths are the unstrained crystal's, and the bare levels the strained film's.", "bare_work_function_eV": 3.72}, "fit": "5 cells of TmAu(100) on 4 of Ir₂P(100), with [02-1] along [011], in 61.2 Å² and 100 atoms; the film is strained by −0.3% and −0.3% in the plane and +0.4% along its normal", "values": {"work_of_separation_J_per_m2": 4.79, "shortest_distance_across_A": 2.61, "contact_potential_eV": -1.47}, "standard_errors": {}, "definitions": {"work_of_separation_J_per_m2": "The energy to part the interface into two relaxed slabs, with the film still strained.", "shortest_distance_across_A": "The shortest distance between an atom of the substrate and one of the film.", "contact_potential_eV": "The film's work function less the substrate's, on the bare faces that join."}, "search": ["the learned potential PET-MAD, with D3's dispersion, relaxed 32 placings of 4 pairs of endings, and has a work of separation of 4.77 J/m² for this one", "Ir₂P ends, before relaxing and in one cell of its face, in Ir₂, P at 1.4 Å, Ir₂ at 2.8 Å", "TmAu ends, before relaxing and in one cell of its face, in Tm, Au at 1.8 Å", "the potential has no spin, and was given Y in place of Tm"], "other_endings": ["in the same DFT with Ir₂P ending in P, Ir₂ at 1.4 Å, P at 2.8 Å, which ranks 1.68 J/m² behind: contact potential −1.11 eV and work of separation 3.29 J/m², with a bare work function of 4.83 eV for Ir₂P and Tm–P nearest across (its joined cell's furthest atom, of Tm, moved 1.35 Å; less sure, for a rearranged joined cell)"], "bonding": "shortest distance across 2.61 Å (Tm–Ir, the film's atom first); contacts within 1.17 times their covalent radii and 0.7 Å of both atoms' shortest: Tm–Ir 26.2 per nm² at 2.61–3.26 Å, Tm–P 1.6 per nm² at 3.23 Å", "structure": {"cell_A": [[7.822, 0.0, 0.0], [0.0, 7.822, 0.0], [0.0, 0.0, 40.32]], "symbols": "P Ir Ir P Ir Ir P Ir Ir P Ir Ir P Ir Ir P Ir Ir P Ir Ir P Ir Ir P Ir Ir P Ir Ir P Ir Ir P Ir Ir P Ir Ir P Ir Ir P Ir Ir P Ir Ir P Ir Ir P Ir Ir P Ir Ir P Ir Ir Au Tm Au Tm Au Tm Au Tm Au Tm Au Tm Au Tm Au Tm Au Tm Au Tm Au Tm Au Tm Au Tm Au Tm Au Tm Au Tm Au Tm Au Tm Au Tm Au Tm", "substrate_atoms": 60, "positions_from_the_learned_potential_A": [[1.96, 1.95, 6.61], [3.91, 1.95, 7.86], [1.96, 3.91, 7.86], [0.0, 3.91, 9.24], [1.96, 3.91, 10.63], [0.0, 1.96, 10.63], [1.96, 1.96, 12.0], [-0.0, 1.96, 13.38], [1.96, 3.91, 13.38], [7.82, 3.91, 14.76], [1.96, 3.92, 16.12], [3.91, 1.95, 16.12], [1.96, 1.96, 17.54], [7.81, 1.49, 18.87], [1.4, 3.92, 18.84], [1.96, 5.86, 6.61], [3.91, 5.86, 7.86], [1.96, 7.82, 7.86], [0.0, 7.82, 9.24], [1.96, 7.82, 10.63], [0.0, 5.87, 10.63], [1.96, 5.87, 12.0], [-0.0, 5.87, 13.38], [1.96, -0.0, 13.38], [7.82, 7.82, 14.76], [1.95, 0.0, 16.12], [3.91, 5.89, 16.13], [1.94, 5.88, 17.56], [7.78, 6.52, 18.86], [2.41, 0.02, 18.89], [5.87, 1.95, 6.61], [0.0, 1.95, 7.86], [5.87, 3.91, 7.86], [3.91, 3.91, 9.24], [5.87, 3.91, 10.63], [3.91, 1.96, 10.63], [5.87, 1.96, 12.0], [3.91, 1.96, 13.38], [5.87, 3.91, 13.38], [3.91, 3.92, 14.76], [5.85, 3.92, 16.13], [7.82, 1.97, 16.12], [5.85, 1.97, 17.57], [3.9, 2.5, 18.86], [6.49, 3.96, 18.86], [5.87, 5.86, 6.61], [0.0, 5.86, 7.86], [5.87, 7.82, 7.86], [3.91, 7.82, 9.24], [5.87, 7.82, 10.63], [3.91, 5.87, 10.63], [5.87, 5.87, 12.0], [3.91, 5.87, 13.38], [5.87, -0.0, 13.38], [3.92, 0.0, 14.76], [5.88, 0.01, 16.13], [7.81, 5.85, 16.13], [5.83, 5.89, 17.59], [3.9, 5.28, 18.89], [5.26, 0.01, 18.89], [5.92, 5.92, 33.71], [6.71, 0.45, 32.08], [5.93, 5.93, 30.23], [6.72, 0.45, 28.42], [5.93, 5.93, 26.66], [6.72, 0.44, 24.81], [5.94, 5.9, 23.06], [6.77, 0.38, 21.15], [7.49, 2.8, 33.71], [0.45, 5.14, 32.08], [7.5, 2.8, 30.23], [0.46, 5.14, 28.42], [7.5, 2.8, 26.66], [0.46, 5.13, 24.82], [7.46, 2.79, 23.04], [0.41, 5.09, 21.13], [2.8, 4.36, 33.71], [3.58, 6.7, 32.08], [2.8, 4.36, 30.23], [3.59, 6.71, 28.42], [2.8, 4.36, 26.66], [3.59, 6.72, 24.82], [2.78, 4.38, 23.04], [3.65, 6.79, 21.16], [4.36, 1.23, 33.71], [5.14, 3.57, 32.08], [4.37, 1.24, 30.23], [5.15, 3.58, 28.42], [4.37, 1.23, 26.66], [5.14, 3.58, 24.82], [4.38, 1.27, 23.05], [5.07, 3.62, 21.14], [1.23, 7.49, 33.71], [2.02, 2.01, 32.08], [1.24, 7.49, 30.23], [2.02, 2.01, 28.42], [1.24, 7.49, 26.66], [2.01, 2.01, 24.75], [1.26, 7.46, 23.05], [1.99, 2.01, 20.95]], "relaxed_positions_A": [[1.96, 1.95, 6.61], [3.91, 1.95, 7.86], [1.96, 3.91, 7.86], [0.0, 3.91, 9.24], [1.96, 3.91, 10.63], [0.0, 1.96, 10.63], [1.96, 1.96, 12.0], [0.0, 1.96, 13.38], [1.96, 3.91, 13.38], [7.82, 3.89, 14.77], [1.96, 3.87, 16.15], [3.89, 1.94, 16.1], [1.92, 1.87, 17.59], [7.69, 1.86, 18.89], [1.25, 4.14, 18.87], [1.96, 5.86, 6.61], [3.91, 5.86, 7.86], [1.96, 7.82, 7.86], [0.0, 7.82, 9.24], [1.96, 7.82, 10.63], [0.0, 5.87, 10.63], [1.96, 5.87, 12.0], [0.0, 5.87, 13.38], [1.96, 0.0, 13.38], [7.83, 7.82, 14.75], [1.96, -0.0, 16.16], [3.9, 5.86, 16.11], [1.95, 5.88, 17.42], [7.62, 6.55, 18.96], [2.06, -0.04, 19.01], [5.87, 1.95, 6.61], [0.0, 1.95, 7.86], [5.87, 3.91, 7.86], [3.91, 3.91, 9.24], [5.87, 3.91, 10.63], [3.91, 1.96, 10.63], [5.87, 1.96, 12.0], [3.91, 1.96, 13.38], [5.87, 3.91, 13.38], [3.91, 3.9, 14.74], [5.84, 3.91, 16.14], [7.81, 1.93, 16.14], [5.77, 1.98, 17.48], [3.79, 2.92, 18.67], [6.41, 4.17, 18.85], [5.87, 5.86, 6.61], [0.0, 5.86, 7.86], [5.87, 7.82, 7.86], [3.91, 7.82, 9.24], [5.87, 7.82, 10.63], [3.91, 5.87, 10.63], [5.87, 5.87, 12.0], [3.91, 5.87, 13.38], [5.87, 0.0, 13.38], [3.9, -0.0, 14.73], [5.85, 0.01, 16.12], [7.79, 5.86, 16.16], [5.76, 6.0, 17.52], [3.82, 5.46, 18.9], [5.31, 0.16, 18.93], [6.07, 5.99, 33.51], [6.85, 0.51, 31.89], [6.07, 5.99, 30.04], [6.86, 0.51, 28.23], [6.07, 5.99, 26.47], [6.85, 0.51, 24.65], [6.05, 5.94, 23.01], [7.01, 0.42, 21.09], [7.63, 2.86, 33.51], [0.59, 5.2, 31.89], [7.64, 2.86, 30.04], [0.6, 5.21, 28.23], [7.64, 2.86, 26.47], [0.6, 5.22, 24.68], [7.61, 2.86, 22.99], [0.61, 5.22, 21.18], [2.94, 4.42, 33.51], [3.72, 6.77, 31.89], [2.94, 4.43, 30.04], [3.73, 6.77, 28.23], [2.94, 4.42, 26.47], [3.73, 6.77, 24.68], [2.96, 4.43, 23.0], [3.8, 6.94, 21.12], [4.5, 1.29, 33.51], [5.28, 3.64, 31.89], [4.51, 1.3, 30.04], [5.29, 3.64, 28.23], [4.51, 1.3, 26.47], [5.29, 3.63, 24.68], [4.49, 1.35, 23.0], [5.22, 3.58, 21.09], [1.37, 7.55, 33.51], [2.16, 2.07, 31.89], [1.38, 7.56, 30.04], [2.16, 2.08, 28.23], [1.38, 7.55, 26.47], [2.15, 2.1, 24.62], [1.42, 7.57, 23.0], [2.19, 2.15, 20.8]], "largest_force_eV_per_A": 0.071}, "run_times": ["structure search with the learned potential PET-MAD and D3 (100 atoms): 210 s on 16 vCPUs (AMD EPYC).", "r²SCAN+rVV10 relaxation of a slab in our DFT code, 4 runs (60 to 100 atoms): 64 to 448 s each on 16 vCPUs (Intel Xeon).", "r²SCAN+rVV10 single point of a slab in our DFT code, 4 runs (60 to 100 atoms): 51 to 316 s each on 16 vCPUs (Intel Xeon).", "r²SCAN+rVV10 relaxation of a slab in our DFT code (40 atoms): 135 s on 16 vCPUs (Intel Xeon).", "r²SCAN+rVV10 single point of a slab in our DFT code (40 atoms): 250 s on 16 vCPUs (Intel Xeon)."]}